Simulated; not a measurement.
{"material": "amorphous SiO₂/largely crystalline HfO₂ with an oxide layer of 75% Nb and 25% Sr", "family": "dipole layers between amorphous silica and largely crystalline hafnia", "design": {"dopant": "Sr", "codopant": "Nb", "share": 75}, "added_cations_1e14_per_cm2": {"Nb": 5.44, "Sr": 1.81}, "method": "Learned potentials made this structure. NEP89 quenched the two films, and PET-MAD relaxed them, and then, with every mass set to 25 u, melted the middle of the stack at 5000 K, held it at 3200 K for 4.5 ps, cooled it to 1400 K in 9 ps and then to 100 K, and relaxed it. r²SCAN at 500 eV (PAW, Γ point, dipole correction) then relaxed it for up to 12 steps, towards 0.12 eV/Å. Atoms tagged 0 stayed where the potentials put them, and those tagged 2 moved as one body. The undoped stacks' and crystalline oxides' values were calculated beforehand in the DFT code, with the same PAW files. A threshold shift is the vacuum step of a blank, which is the same stack with a layer of HfO₂, less this stack's.", "check_against_measurements": "This method missed its check: for six elements, differences between mean shifts were 0.32 V off, where 0.25 was allowed and predicting no change gives 0.44. That supports a large change's direction, and not its size. The other quantities are unchecked. No measured shift was compared for Nb. Measured with Sr alone, in other stacks: the most negative of five caps of unknown dose (Kirsch et al., Applied Physics Letters, 2008), whose shifts were 0.25 to 0.6 V in size (Sivasubramani et al., VLSI Symposium 2007).", "limits": "There is no silicon channel, gate metal or fixed charge, and the layer was put at the interface by hand. The potentials have no explicit long-range electrostatics. PET-MAD's energies favour large dipoles more than r²SCAN's do, so it probably exaggerates differences between layers. The slab's free faces can set its gap. The melt's height is fixed by an assumed volume for each oxide, which the added thickness mostly repeats.", "note": "This is one small glass. Its step scatters from glass to glass by 0.6 to 1.2 V, depending on the layer, so only the mean of many is a prediction. A state's shares are as the DFT code divides it among the atoms, and another division would give other shares.", "zero_of_the_shifts": "The blank only adds HfO₂ to HfO₂, which should shift nothing, yet its vacuum step lies 0.26 ± 0.05 V from that of the stack with no layer, for an unknown cause. So the zero of these shifts is unsure by about that much, and those from the blank were mostly more negative than the measured ones.", "threshold_shift_of_all_cells_V": {"mean": -0.516, "standard_error": 0.071, "cells": 128, "mean_from_the_stack_with_no_layer": -0.252}, "r2SCAN": {"vacuum_step_hafnia_less_silica_eV": -1.517, "slab_gap_eV": 3.689, "highest_filled_state_shares": {"O": 0.96, "Si": 0.04, "Hf": 0.0, "Nb": 0.01, "Sr": 0.0}, "lowest_empty_state_shares": {"O": 0.31, "Si": 0.01, "Hf": 0.03, "Nb": 0.64, "Sr": 0.0}, "threshold_shift_V": 0.721, "largest_force_left_eV_per_angstrom": 0.818, "dopants": {"Nb": {"effective_coordination_number": 4.25, "oxygen_bond_angstrom": 1.884, "share_of_its_oxygens_on_Si": 0.24, "share_of_its_oxygens_on_Hf": 0.56}, "Sr": {"effective_coordination_number": 5.89, "oxygen_bond_angstrom": 2.569, "share_of_its_oxygens_on_Si": 0.25, "share_of_its_oxygens_on_Hf": 0.5}}, "Si_O_Si_bridges": 45, "oxygens_on_one_Si": 7, "O_O_bonds": 0}, "structure_from_the_learned_potentials": {"cell_angstrom": [10.5, 10.5, 30.0], "elements": "O Si O O Si O O O Si O O O Si Si O O Si O O Si Si Si O O O O O O O Si Si O O Si O Si Si O Si O O O O O O O Si O O Si O Si O Si O Si O O O Si O O O Si O O Si Si O O O O O O Hf O O Hf O Hf O Hf O O Hf O O O O O O Hf O O Hf Hf O O Hf O Hf O O O O O O Hf Hf Hf O Hf O Hf Hf O Hf O O O O Hf O O O Hf Hf O O Hf O O O Hf O O Hf O O O Hf O O O O O O O O O Nb Sr Nb Sr O O Nb O Nb O O O Nb O O O O Nb O", "tags": "1110100111100111100000000110110111001101000010001111101001101001000010112221222212112121221121211111221121111122211211221122122112221211122212211111111111111111111111111", "positions_angstrom": [[9.877, 5.965, 12.726], [0.415, 9.157, 12.037], [6.038, 6.229, 9.148], [5.727, 4.44, 7.531], [6.4, 7.385, 11.45], [9.86, 3.636, 6.132], [4.069, 10.345, 7.87], [7.56, 8.092, 10.609], [1.92, 1.092, 11.077], [6.798, 3.813, 9.81], [6.319, 8.232, 12.836], [3.89, 1.062, 5.528], [5.192, 7.603, 6.316], [5.385, 2.307, 11.261], [2.006, 4.073, 9.773], [3.056, 6.235, 9.529], [1.584, 5.608, 9.315], [2.062, 2.992, 5.88], [9.553, 6.292, 6.29], [6.739, 4.906, 8.689], [4.602, 10.347, 6.325], [10.162, 10.208, 6.757], [0.714, 2.523, 8.068], [4.682, 3.587, 5.443], [3.867, 2.398, 7.786], [7.153, 5.964, 11.913], [5.221, 9.871, 14.606], [0.279, 1.008, 5.96], [4.844, 1.524, 12.574], [8.643, 8.723, 9.636], [3.622, 2.554, 6.167], [0.454, 6.026, 10.377], [4.728, 7.35, 14.675], [8.461, 5.113, 12.426], [6.201, 0.14, 6.492], [4.479, 6.776, 9.159], [0.825, 6.146, 11.94], [0.459, 1.44, 10.508], [4.22, 1.172, 8.812], [2.967, 0.964, 9.86], [7.399, 4.626, 5.555], [4.439, 8.884, 5.618], [8.222, 4.952, 8.003], [5.248, 6.187, 5.521], [5.42, 1.478, 9.827], [1.017, 6.368, 7.997], [5.783, 4.693, 5.939], [9.318, 7.638, 8.625], [2.07, 5.075, 12.176], [2.7, 3.829, 11.268], [7.169, 8.382, 15.41], [5.881, 8.416, 14.371], [1.666, 10.201, 11.845], [8.778, 4.847, 6.456], [4.35, 3.63, 11.129], [7.301, 9.563, 6.995], [8.658, 9.953, 6.216], [2.25, 2.424, 11.943], [1.172, 7.702, 12.177], [10.303, 7.266, 7.381], [8.951, 4.061, 11.277], [10.142, 0.188, 8.312], [4.367, 7.405, 7.686], [8.004, 3.002, 10.522], [7.586, 9.566, 8.598], [0.325, 8.695, 6.727], [10.347, 1.604, 9.079], [0.586, 2.57, 6.452], [8.844, 2.182, 9.416], [6.732, 8.081, 6.593], [9.831, 9.201, 10.749], [4.923, 7.482, 10.684], [8.697, 9.432, 22.542], [5.198, 6.709, 22.741], [1.698, 8.184, 24.127], [2.026, 7.757, 19.645], [3.439, 1.788, 24.551], [10.444, 0.347, 23.021], [5.191, 4.18, 22.545], [10.444, 5.596, 23.028], [7.864, 8.311, 18.371], [5.2, 8.183, 24.132], [3.421, 2.822, 20.156], [10.196, 1.721, 13.928], [6.945, 0.345, 23.028], [4.752, 2.063, 15.624], [6.943, 1.785, 24.556], [0.032, 2.812, 20.307], [10.448, 9.479, 24.494], [1.695, 6.709, 22.739], [10.334, 9.402, 13.544], [8.673, 3.982, 20.388], [1.694, 1.46, 22.735], [6.968, 0.216, 20.823], [8.692, 2.932, 24.132], [1.509, 9.6, 20.339], [1.38, 0.285, 18.756], [7.036, 8.137, 20.728], [6.912, 1.434, 18.96], [1.122, 2.91, 17.876], [1.692, 2.931, 24.128], [6.951, 9.479, 24.504], [3.397, 10.211, 20.89], [8.758, 5.688, 19.243], [3.447, 7.039, 24.551], [9.693, 9.335, 16.159], [6.878, 2.802, 20.588], [5.16, 3.859, 20.374], [10.26, 1.536, 18.578], [3.474, 6.504, 19.143], [10.444, 1.784, 24.552], [3.445, 5.596, 23.026], [8.696, 6.71, 22.74], [8.854, 2.866, 14.956], [1.749, 3.838, 20.488], [8.694, 1.462, 22.739], [0.14, 6.524, 19.27], [10.332, 0.136, 20.942], [3.45, 9.482, 24.503], [10.449, 7.037, 24.555], [0.083, 5.318, 20.925], [8.596, 9.386, 20.405], [5.203, 9.43, 22.546], [5.195, 1.458, 22.742], [6.864, 5.318, 20.869], [8.698, 8.183, 24.129], [6.944, 5.595, 23.029], [6.971, 0.443, 16.946], [8.692, 0.156, 18.771], [3.444, 0.346, 23.025], [6.935, 4.228, 24.506], [1.701, 9.43, 22.541], [10.372, 4.175, 15.533], [5.192, 2.933, 24.131], [10.196, 8.267, 20.06], [9.793, 1.459, 16.477], [5.269, 9.498, 20.414], [8.686, 4.182, 22.548], [6.949, 7.035, 24.557], [1.692, 4.18, 22.545], [6.842, 6.659, 19.278], [10.437, 4.227, 24.502], [3.44, 4.23, 24.503], [5.23, 0.282, 18.927], [8.572, 2.774, 18.756], [1.845, 0.436, 15.547], [0.238, 6.257, 17.264], [7.383, 1.528, 14.36], [8.169, 4.371, 13.8], [1.786, 5.168, 18.92], [5.587, 1.196, 14.334], [10.083, 7.117, 14.997], [1.062, 4.506, 16.879], [3.382, 1.506, 17.616], [5.171, 5.271, 18.873], [1.906, 6.416, 14.749], [0.166, 0.323, 15.053], [2.761, 4.353, 16.25], [3.521, 6.136, 15.499], [3.485, 5.361, 20.905], [7.53, 3.432, 16.373], [7.008, 2.3, 11.602], [6.12, 4.386, 16.979], [5.082, 4.847, 15.528], [4.969, 7.822, 19.352], [5.602, 2.926, 18.321], [3.378, 6.871, 17.164], [7.945, 9.424, 16.868], [6.951, 5.998, 17.305]]}, "structure_after_r2SCAN": {"cell_angstrom": [10.5, 10.5, 30.0], "elements": "O Si O O Si O O O Si O O O Si Si O O Si O O Si Si Si O O O O O O O Si Si O O Si O Si Si O Si O O O O O O O Si O O Si O Si O Si O Si O O O Si O O O Si O O Si Si O O O O O O Hf O O Hf O Hf O Hf O O Hf O O O O O O Hf O O Hf Hf O O Hf O Hf O O O O O O Hf Hf Hf O Hf O Hf Hf O Hf O O O O Hf O O O Hf Hf O O Hf O O O Hf O O Hf O O O Hf O O O O O O O O O Nb Sr Nb Sr O O Nb O Nb O O O Nb O O O O Nb O", "tags": "1110100111100111100000000110110111001101000010001111101001101001000010112221222212112121221121211111221121111122211211221122122112221211122212211111111111111111111111111", "positions_angstrom": [[9.665, 6.044, 12.546], [0.36, 9.196, 11.939], [6.041, 6.22, 9.186], [5.727, 4.44, 7.531], [6.321, 7.44, 11.33], [9.86, 3.636, 6.132], [4.069, 10.345, 7.87], [7.549, 8.24, 10.685], [1.905, 1.145, 11.085], [6.753, 3.735, 9.735], [6.043, 8.111, 12.798], [3.89, 1.062, 5.528], [5.192, 7.603, 6.316], [5.379, 2.253, 11.248], [2.008, 4.067, 9.784], [3.081, 6.186, 9.506], [1.57, 5.627, 9.378], [2.062, 2.992, 5.88], [9.553, 6.292, 6.29], [6.739, 4.906, 8.689], [4.602, 10.347, 6.325], [10.162, 10.208, 6.757], [0.714, 2.523, 8.068], [4.682, 3.587, 5.443], [3.867, 2.398, 7.786], [7.05, 5.997, 11.671], [4.541, 9.752, 14.32], [0.279, 1.008, 5.96], [4.768, 1.436, 12.512], [8.635, 8.746, 9.62], [3.622, 2.554, 6.167], [0.55, 6.003, 10.535], [3.992, 7.261, 14.237], [8.344, 5.144, 12.182], [6.201, 0.14, 6.492], [4.479, 6.776, 9.159], [0.867, 6.194, 12.188], [0.45, 1.518, 10.515], [4.22, 1.172, 8.812], [2.956, 0.981, 9.868], [7.399, 4.626, 5.555], [4.439, 8.884, 5.618], [8.222, 4.952, 8.003], [5.248, 6.187, 5.521], [5.432, 1.422, 9.817], [1.017, 6.368, 7.997], [5.783, 4.693, 5.939], [9.318, 7.638, 8.625], [2.236, 5.104, 12.195], [2.741, 3.845, 11.252], [6.354, 8.233, 15.327], [5.216, 8.297, 14.135], [1.582, 10.294, 11.896], [8.778, 4.847, 6.456], [4.382, 3.589, 11.108], [7.301, 9.563, 6.995], [8.658, 9.953, 6.216], [2.25, 2.461, 11.961], [1.166, 7.81, 12.043], [10.303, 7.266, 7.381], [8.908, 4.06, 11.113], [10.142, 0.188, 8.312], [4.367, 7.405, 7.686], [7.965, 2.941, 10.447], [7.586, 9.566, 8.598], [0.325, 8.695, 6.727], [10.347, 1.604, 9.079], [0.586, 2.57, 6.452], [8.808, 2.11, 9.363], [6.732, 8.081, 6.593], [9.83, 9.295, 10.642], [4.872, 7.627, 10.557], [7.772, 9.369, 22.091], [4.273, 6.646, 22.29], [0.774, 8.12, 23.676], [1.114, 7.747, 19.058], [2.515, 1.724, 24.1], [9.52, 0.284, 22.57], [4.266, 4.116, 22.093], [9.52, 5.532, 22.576], [7.207, 8.141, 18.0], [4.275, 8.119, 23.68], [2.53, 2.771, 19.767], [9.725, 1.707, 13.674], [6.021, 0.282, 22.577], [4.22, 2.119, 15.412], [6.019, 1.722, 24.105], [-0.916, 2.761, 20.015], [9.523, 9.415, 24.043], [0.771, 6.645, 22.288], [10.054, 9.353, 13.373], [7.765, 3.916, 19.964], [0.77, 1.396, 22.284], [6.081, 0.134, 20.395], [7.767, 2.868, 23.681], [0.615, 9.502, 19.912], [0.516, 0.192, 18.346], [6.097, 8.059, 20.249], [6.028, 1.381, 18.593], [0.347, 2.9, 17.766], [0.767, 2.868, 23.677], [6.026, 9.415, 24.053], [2.496, 10.122, 20.442], [7.865, 5.6, 18.8], [2.522, 6.976, 24.1], [8.926, 9.318, 15.802], [5.963, 2.743, 20.186], [4.244, 3.839, 19.938], [9.421, 1.453, 18.334], [2.597, 6.479, 18.612], [9.519, 1.721, 24.101], [2.521, 5.533, 22.575], [7.772, 6.646, 22.289], [8.246, 2.756, 14.606], [0.835, 3.774, 20.029], [7.77, 1.399, 22.287], [-0.782, 6.511, 18.863], [9.408, 0.12, 20.426], [2.525, 9.418, 24.051], [9.524, 6.973, 24.104], [-0.821, 5.267, 20.472], [7.692, 9.264, 19.973], [4.278, 9.366, 22.095], [4.271, 1.395, 22.291], [5.937, 5.272, 20.401], [7.774, 8.119, 23.677], [6.02, 5.531, 22.578], [6.068, 0.343, 16.468], [7.778, 0.058, 18.334], [2.52, 0.282, 22.574], [6.01, 4.164, 24.054], [0.777, 9.367, 22.09], [9.608, 4.042, 15.404], [4.267, 2.87, 23.679], [9.339, 8.14, 19.912], [9.098, 1.395, 16.21], [4.367, 9.413, 19.965], [7.761, 4.118, 22.096], [6.024, 6.972, 24.105], [0.767, 4.117, 22.094], [5.947, 6.556, 18.78], [9.512, 4.164, 24.05], [2.516, 4.167, 24.051], [4.371, 0.207, 18.5], [7.696, 2.676, 18.357], [1.242, 0.402, 15.395], [-0.542, 6.244, 16.856], [6.985, 1.222, 14.14], [7.854, 4.385, 13.5], [0.889, 5.186, 18.54], [5.166, 1.025, 14.341], [9.274, 7.139, 14.679], [0.333, 4.462, 16.637], [2.546, 1.413, 17.263], [4.222, 5.212, 18.405], [1.158, 6.268, 14.042], [-0.412, 0.295, 14.812], [1.947, 4.257, 15.819], [2.797, 5.971, 14.942], [2.578, 5.345, 20.438], [6.698, 3.306, 15.854], [7.002, 2.268, 11.58], [5.233, 4.154, 16.445], [4.263, 4.75, 14.933], [4.08, 7.786, 18.815], [4.744, 2.87, 17.928], [2.521, 6.749, 16.58], [7.225, 9.412, 16.569], [6.048, 5.758, 16.854]]}, "run_times": ["melt and quench of 2 cells with the learned potential PET-MAD, 64 runs (169 atoms): 2,205 to 4,944 s each on 4 vCPUs (AMD EPYC, Intel Xeon).", "r²SCAN relaxation, 128 runs (169 atoms): 111 to 1,099 s each on 16 vCPUs (AMD EPYC, Intel Xeon).", "HSE06 single point, 4 runs (169 atoms): 455 to 618 s each on 16 vCPUs (AMD EPYC)."]}